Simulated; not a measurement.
{"property": "binding energies and charge levels of a defect pair", "host": "fluorite CaF₂", "formula": "CaF2", "space_group": "Fm-3m", "defect": "a vacancy of Ca next to an interstitial H", "symbol": "v_Ca–H_i", "method": "The defects' values and the gaps are calculated by DFT, and not measured. The main ones are the hybrid HSE06's, with PBE0's and r²SCAN's beside them where those were obtained. The program is the DFT code, a plane-wave PAW code, at 420 eV, with one mean-value k-point in each supercell. In every functional the cell is held at r²SCAN's lattice, and the host's sites and the distances between them are r²SCAN's. At each charge r²SCAN relaxed many starts in the small cell (sites, bonds made or broken, spins and random moves), and the best of those in the main cell. HSE06 then relaxed the best few at the charges that might be stable, with further starts where a carrier might settle on one atom. PBE0, whose gap is wider, relaxed HSE06's lowest states again. Charged cells have Kumagai and Oba's correction (Phys. Rev. B 89, 195205), by our own code, with the static permittivity. Band edges are the perfect crystal's in the same functional, a hybrid's from a coarse mesh plus r²SCAN's change to a fine one, and they aren't shifted to the measured gap. As a check of the size, r²SCAN's lowest structures were relaxed again in the large cell. There is no spin–orbit coupling, dispersion term or vibrational energy. Each run's spin is collinear and fixed. Open shells with no net spin were tried only on dangling bonds in a covalent crystal, or where some moments had turned over by themselves. Holes on separate anions were mostly tried only with parallel spins, so their net spin is undecided.", "known_error": "Against 60 measured levels of pairs, most of them in Si and none a deep one in an oxide, this method's HSE06 missed by 0.09 eV on average and by at most 0.42, so close levels or spins may be in the wrong order, and 14 of the 60 came out metastable or at or beyond a band's edge. Against 18 measured binding energies HSE06 missed by 0.21 eV on average and by at most 0.74, nearly always binding too strongly. Other functionals' values weren't checked against measurements. Levels in wide-gap oxides and nitrides are probably less sure, since they move with the share of exact exchange. The large cell moved about 95% of r²SCAN's levels and bindings by 0.09 eV or less, though it tends to move a layered host's further. Searching 61 defects again, with three times the random moves, found a lower state in HSE06 for 5 of them, by 0.2 to 0.5 eV, and at 7 of 183 stable charges.", "definitions": "The two parts are nearest neighbours of their kinds of site, and an interstitial lies beside its partner or on an atom beside it. A binding energy is the separate parts' energy less the pair's, so it's positive where they attract. At a fixed charge the parts share it in the cheapest way that their counted states allow, which may leave a hole (h⁺) or an electron (e⁻) to the crystal. At a given Fermi level each has its own stable charge, and electrons come and go at that level. A neutral defect is the lowest of its neutral state and its charged ones with their carriers given to the crystal, at the band's edge or self-trapped. Each charge has the lowest sites, shape and spin that were found for it, so a level may join states on unlike sites. Levels are thermodynamic. Stable charges, structures and unlabelled values are HSE06's. A level at or just beyond an edge is of a localised state, and may lie inside the real gap, above all where HSE06's is too narrow. Another functional's values are for the same charges, from its own valence band, and may lie outside its own gap. They're left out where no such state was obtained in it, or its lowest isn't counted. A state isn't counted if a carrier has over 30% of its weight spread on the far half of the atoms, so shallow, hydrogen-like levels are missing, and such a donor or acceptor shows as charged across the gap. Nor is one in which the host breaks down at an extreme charge, by joining its anions with more holes than the parts bring or by further atoms leaving their sites, though most that have a milder charge's shape do count, as do most pairs with v_O at +2. Such states weren't searched in full. A state's energy is its cell's less the perfect cell's, with its electrons exchanged at the valence band's top and no reservoir for its atoms. Its nearest atoms are in Å from its middle. An atom's moment is the spin in its share of the cell, which can be a neighbour's dangling bond's. A small v is a vacancy.", "notes_with_values_in_HSE06_unless_they_name_another_method": ["Some of these results are doubtful; see the notes after them."], "band_gap_eV": {"HSE06": 9.45, "PBE0": 10.22, "r2SCAN": 8.03}, "binding_energies": {"at_fixed_charge": [{"reaction": "v_Ca(0) + H_i(+1) → v_Ca–H_i(+1)", "binding_eV": {"HSE06": 1.35, "PBE0": 1.35, "r2SCAN": 1.37, "r2SCAN_in_the_large_cell": 1.45}}, {"reaction": "v_Ca(-1) + H_i(+1) → v_Ca–H_i(0)", "binding_eV": {"HSE06": 1.83, "PBE0": 1.82, "r2SCAN": 1.69, "r2SCAN_in_the_large_cell": 1.69}}, {"reaction": "v_Ca(-2) + H_i(+1) → v_Ca–H_i(-1)", "binding_eV": {"HSE06": 2.17, "PBE0": 2.17, "r2SCAN": 2.18, "r2SCAN_in_the_large_cell": 2.15}}, {"reaction": "v_Ca(-2) + H_i(-1) → v_Ca–H_i(-3)", "binding_eV": {"HSE06": -0.77, "PBE0": -0.77, "r2SCAN": -0.76, "r2SCAN_in_the_large_cell": -0.79}}], "by_fermi_level_in_HSE06": [{"fermi_level": "the host's own trapped hole's", "reaction": "v_Ca(+1) + H_i(+1) + e⁻ → v_Ca–H_i(+1)", "doubt": "Undecided, since in HSE06 it would move by -0.3 eV with the rearranged states that aren't counted.", "binding_eV": {"HSE06": 0.63}}, {"fermi_level": "mid-gap", "reaction": "v_Ca(-2) + H_i(+1) → v_Ca–H_i(-1)", "binding_eV": {"HSE06": 2.17}}, {"fermi_level": "the conduction band's bottom", "reaction": "v_Ca(-2) + H_i(-1) → v_Ca–H_i(-3)", "binding_eV": {"HSE06": -0.77}}], "between_neutral_defects_in_HSE06": {"binding_eV": {"HSE06": 6.58}, "with_their_carriers_in_the_crystal": []}}, "stable_charges_in_HSE06": [1, 0, -1, -3], "charge_transition_levels": [{"transition": "(+1/0)", "above_valence_band_eV": {"HSE06": 1.17, "PBE0": 1.56, "r2SCAN": 0.1, "r2SCAN_in_the_large_cell": 0.13}, "below_conduction_band_in_HSE06_eV": 8.28}, {"transition": "(0/-1)", "above_valence_band_eV": {"HSE06": 1.5, "PBE0": 1.89, "r2SCAN": 0.52, "r2SCAN_in_the_large_cell": 0.53}, "below_conduction_band_in_HSE06_eV": 7.95}, {"transition": "(-1/-3)", "above_valence_band_eV": {"HSE06": 7.51, "PBE0": 7.9, "r2SCAN": 6.33, "r2SCAN_in_the_large_cell": 6.33}, "below_conduction_band_in_HSE06_eV": 1.94}], "levels_of_metastable_charges_between": [{"transition": "(-1/-2)", "above_valence_band_eV": {"HSE06": 8.3, "r2SCAN": 7.06}, "below_conduction_band_in_HSE06_eV": 1.15}, {"transition": "(-2/-3)", "above_valence_band_eV": {"HSE06": 6.72, "r2SCAN": 5.6}, "below_conduction_band_in_HSE06_eV": 2.73}], "parts_alone": {"v_Ca": {"stable_charges_in_HSE06": [1, 0, -1, -2], "charge_transition_levels": [{"transition": "(+1/0)", "above_valence_band_eV": {"HSE06": 1.12, "r2SCAN": 0.13}, "below_conduction_band_in_HSE06_eV": 8.33}, {"transition": "(0/-1)", "above_valence_band_eV": {"HSE06": 1.64, "PBE0": 2.04, "r2SCAN": 0.42, "r2SCAN_in_the_large_cell": 0.37}, "below_conduction_band_in_HSE06_eV": 7.81}, {"transition": "(-1/-2)", "above_valence_band_eV": {"HSE06": 1.84, "PBE0": 2.23, "r2SCAN": 1.0, "r2SCAN_in_the_large_cell": 0.99}, "below_conduction_band_in_HSE06_eV": 7.61}]}, "H_i": {"stable_charges_in_HSE06": [1, -1], "charge_transition_levels": [{"transition": "(+1/-1)", "above_valence_band_eV": {"HSE06": 6.04, "PBE0": 6.43, "r2SCAN": 4.86, "r2SCAN_in_the_large_cell": 4.86}, "below_conduction_band_in_HSE06_eV": 3.41}], "levels_of_metastable_charges_between": [{"transition": "(+1/0)", "above_valence_band_eV": {"HSE06": 6.39, "PBE0": 6.77, "r2SCAN": 5.06, "r2SCAN_in_the_large_cell": 5.04}, "below_conduction_band_in_HSE06_eV": 3.06}, {"transition": "(0/-1)", "above_valence_band_eV": {"HSE06": 5.69, "PBE0": 6.09, "r2SCAN": 4.66, "r2SCAN_in_the_large_cell": 4.68}, "below_conduction_band_in_HSE06_eV": 3.76}]}}, "states": [{"method": "HSE06", "charge": 1, "stable_for_fermi_levels_eV": [0.0, 1.17], "net_spin_μB": 0, "structure": "One F lies between the sites, with 1 F at 1.41 Å. One F lies between the sites, with 1 F at 1.41 Å and 1 Ca at 2.46 Å. One H lies between the sites, with 2 F at 1.06 to 1.25 Å. A 4-fold site of F is empty, 1.37 Å from the F, 1.71 Å from the F and 3.79 Å from the H. A 4-fold site of F is empty, 2.10 Å from the F, 1.20 Å from the F and 3.75 Å from the H. An 8-fold site of Ca is empty, 1.20 Å from the F, 1.81 Å from the F and 1.59 Å from the H.", "energy_eV": {"HSE06": 1811.506}, "of_which_Kumagai_Oba_correction_eV": 0.051, "nearest_atoms": ["F 0.44 -0.22 0.46", "F -0.30 0.97 0.30", "H -0.07 -1.71 -1.71", "F -1.12 -1.82 -1.83", "F 1.14 -1.91 -1.90", "F 1.49 -2.02 0.91", "Ca -0.02 -3.43 -3.43", "F -3.83 0.75 0.74", "F 3.79 0.78 0.78", "Ca -0.01 2.32 2.32", "F 1.36 0.80 3.27", "F -1.39 0.79 3.27", "Ca -2.81 -0.73 2.19", "Ca 2.77 2.21 -0.71", "F -1.40 3.29 0.79", "Ca -2.82 2.19 -0.74", "Ca 2.79 -0.70 2.22", "F 1.37 3.30 0.81", "F 1.47 0.92 -1.99", "F -1.53 -2.05 0.91", "F -1.55 0.92 -2.08", "F -1.39 -4.59 -1.97", "F -1.39 -1.98 -4.59", "F 1.33 -1.99 -4.64", "F 1.34 -4.65 -2.00"], "next_state_found": {"method": "HSE06", "higher_by_eV": {"HSE06": 0.1}, "net_spin_μB": 0, "structure": "One F lies between the sites, with 1 F at 1.42 Å and 1 Ca at 2.41 Å. One F lies between the sites, with 1 F at 1.42 Å. One H lies between the sites, with 2 F at 1.04 to 1.29 Å. A 4-fold site of F is empty, 1.57 Å from the F, 1.32 Å from the F and 3.81 Å from the H. A 4-fold site of F is empty, 1.33 Å from the F, 2.17 Å from the F and 2.88 Å from the H. An 8-fold site of Ca is empty, 1.86 Å from the F, 1.25 Å from the F and 1.61 Å from the H."}}, {"method": "HSE06", "charge": 0, "stable_for_fermi_levels_eV": [1.17, 1.5], "net_spin_μB": 1, "structure": "One H lies between the sites, with 2 F at 1.08 to 1.22 Å. An 8-fold site of Ca is empty, 1.58 Å from the H. Its largest moments, in μB, are 0.50 on F and 0.49 on F.", "energy_eV": {"HSE06": 1812.676}, "of_which_Kumagai_Oba_correction_eV": 0, "nearest_atoms": ["H -0.56 -0.56 -0.01", "F -0.70 -0.69 -1.08", "F -0.75 -0.75 1.17", "F 1.88 1.87 0.98", "F 1.87 1.88 -0.97", "Ca -2.28 -2.27 0.04", "F -0.94 2.06 1.50", "F 2.07 -0.95 -1.49", "F 2.07 -0.95 1.52", "F -0.96 2.07 -1.51", "F -0.83 -3.46 -1.34", "F -3.46 -0.83 -1.35", "F -0.84 -3.50 1.38", "F -3.50 -0.84 1.39"], "next_state_found": {"method": "HSE06", "higher_by_eV": {"HSE06": 0.07}, "net_spin_μB": 1, "structure": "One H lies between the sites, with 1 F at 1.03 Å. An 8-fold site of Ca is empty, 1.56 Å from the H. Its largest moments, in μB, are 0.57 on F and 0.42 on F."}}, {"method": "HSE06", "charge": -1, "stable_for_fermi_levels_eV": [1.5, 7.51], "net_spin_μB": 0, "structure": "One H lies between the sites, with 2 F at 1.06 to 1.25 Å. An 8-fold site of Ca is empty, 1.56 Å from the H.", "energy_eV": {"HSE06": 1814.173}, "of_which_Kumagai_Oba_correction_eV": 0.404, "nearest_atoms": ["H -0.02 -0.55 -0.55", "F -1.07 -0.68 -0.68", "F 1.19 -0.77 -0.77", "Ca 0.06 -2.28 -2.28", "F 1.52 2.03 2.03", "F 1.51 -0.95 2.06", "F -1.48 2.05 2.05", "F 1.51 2.06 -0.95", "F -1.48 2.06 -0.95", "F -1.48 -0.95 2.06", "F -1.34 -0.84 -3.44", "F -1.34 -3.44 -0.84", "F 1.38 -0.84 -3.51", "F 1.38 -3.51 -0.84"], "next_state_found": {"method": "HSE06", "higher_by_eV": {"HSE06": 0.29}, "net_spin_μB": 0, "structure": "One H lies between the sites, with 1 F at 1.00 Å. An 8-fold site of Ca is empty, 1.30 Å from the H. Of the host's other atoms, these have drawn apart: F–Ca from 2.35 to 3.31 Å."}}, {"method": "HSE06", "charge": -2, "stable_for_fermi_levels_eV": null, "net_spin_μB": 1, "structure": "One H lies on an 8-fold site of Ca, with 8 F at 2.61 to 2.63 Å. Its largest moments, in μB, are 0.90 on H.", "energy_eV": {"HSE06": 1822.477}, "of_which_Kumagai_Oba_correction_eV": 1.272}, {"method": "HSE06", "charge": -3, "stable_for_fermi_levels_eV": [7.51, 9.45], "net_spin_μB": 0, "structure": "One H lies between the sites, with 8 F at 2.43 to 2.56 Å and 4 Ca at 2.45 to 2.68 Å. An 8-fold site of Ca is empty, 4.84 Å from the H.", "energy_eV": {"HSE06": 1829.194}, "of_which_Kumagai_Oba_correction_eV": 2.423, "nearest_atoms": ["H -1.40 1.39 -1.40", "F 0.08 -0.07 0.09", "F -2.80 2.80 -2.79", "Ca -1.34 1.32 -3.85", "F -2.78 -0.15 -2.74", "F 0.14 2.76 -2.76", "F -2.76 2.76 0.14", "Ca -3.89 1.33 -1.32", "Ca -1.33 3.89 -1.33", "F 0.12 -0.12 -2.75", "F 0.11 2.77 0.11", "F -2.77 -0.11 0.13", "F 2.88 -2.87 2.88", "F 2.86 -2.86 -0.13", "F 2.89 0.10 2.89", "F -0.11 -2.88 2.90", "F -0.15 -2.91 -0.13", "F 2.92 0.13 -0.15", "F -0.14 0.14 2.92", "Ca -1.27 -1.28 -1.25", "Ca 1.29 1.27 -1.26", "Ca -1.27 1.27 1.30"], "next_state_found": {"method": "HSE06", "higher_by_eV": {"HSE06": 0.14}, "net_spin_μB": 0, "structure": "One F lies between the sites, with 7 F at 2.49 to 2.53 Å, 1 H at 2.50 Å and 4 Ca at 2.52 to 2.61 Å. One H lies on a 4-fold site of F, with 3 Ca at 2.24 to 2.26 Å and 1 F at 2.50 Å. An 8-fold site of Ca is empty, 4.75 Å from the F and 2.24 Å from the H. The two empty sites are 2.35 Å apart. Those two atoms are 2.50 Å apart."}}], "search": {"charges_tried": [-5, -4, -3, -2, -1, 0, 1, 2, 3], "r2SCAN_relaxations_in_the_small_cell": 590, "r2SCAN_relaxations_in_the_main_cell": 65, "HSE06_relaxations": 40}, "host_crystal": {"lattice": "relaxed in r²SCAN", "primitive_cell_Å": ["2.7193 -2.7193 0.0000", "-2.7193 0.0000 -2.7193", "2.7193 2.7193 0.0000"], "atoms_Å": ["Ca 0.0000 0.0000 0.0000", "F 1.3596 -1.3596 -1.3596", "F 1.3596 1.3596 -1.3596"], "static_permittivity_in_r2SCAN_xx_yy_zz": [7.2, 7.2, 7.2], "supercells": {"small": {"atoms": 72, "nearest_image_Å": 10.2}, "main": {"atoms": 120, "nearest_image_Å": 12.8, "matrix": [[-4, -3, -1], [-2, 2, 1], [-2, -3, -4]], "k_point": [0.23, -0.23, 0.25]}, "large": {"atoms": 240, "nearest_image_Å": 16.3}}}, "notes_on_the_results": {"notes_with_values_in_HSE06_unless_they_name_another_method": ["v_Ca–H_i(+1) has more of the host's atoms off their sites than at -1, so its further carriers may be held by the rearranged host as much as by the defect.", "v_Ca–H_i(-3) fits a point charge poorly, so its correction may be off by 0.2 eV, by a rough estimate.", "v_Ca(+1) has more of the host's atoms off their sites than at -2, so its further carriers may be held by the rearranged host as much as by the defect.", "v_Ca(+1) wasn't searched in full, and its shape wasn't carried to further charges or to pairs, so a pair's binding against it may be too weak.", "v_Ca(0) has more of the host's atoms off their sites than at -2, so its further carriers may be held by the rearranged host as much as by the defect.", "v_Ca(+2) has a state in which atoms of the host have joined or left their sites to take the further holes, which isn't counted. It would lie under the less positive charges for a Fermi level below 0.76 eV.", "In HSE06 the host traps a hole by itself, 0.40 eV from the band's edge, so a further one that a defect holds no more than 0.05 eV deeper isn't counted."]}, "run_times": ["search of many r²SCAN relaxations, four at a time, in the small cell, 14 runs (71 to 73 atoms): 496 to 2,331 s each on 16 vCPUs (AMD EPYC).", "r²SCAN relaxation, in the main cell, 66 runs: 36 to 253 s each on 8 vCPUs (AMD EPYC, Intel Xeon).", "HSE06 band edges, in the primitive cell (3 atoms): 7 s on 32 vCPUs (AMD EPYC).", "r²SCAN band edges, in the primitive cell, 2 runs (3 atoms): 5 to 17 s each on 32 vCPUs (AMD EPYC).", "HSE06 relaxation, in the main cell, 41 runs: 5 to 32 s each on one H100.", "r²SCAN relaxation, in the large cell, 6 runs: 4 to 12 s each on one H100.", "PBE0 relaxation, in the main cell, 6 runs: 5 to 7 s each on one H100.", "PBE0 band edges, in the primitive cell (3 atoms): 6 s on 32 vCPUs (AMD EPYC)."]}